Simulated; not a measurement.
{"formula": "Zr6PdBi2", "space_group": "P-62m", "property": "optical response and colour of a metal", "method": {"name": "r²SCAN", "program": "dft", "known_error": "In our tests on 21 metals, its reflectance near 633 nm missed the measured one by 4 percentage points in the median, but by 19 to 28 in copper, TiN and AuAl₂, and in an earlier test by 38 in VN."}, "notes": ["The spectrum is that of independent particles, without local fields or spin–orbit coupling. The free electrons' damping isn't calculated, but taken as 0.1 eV. The transitions between bands are smeared by 0.1 eV, and their lifetimes, which would smooth peaks and dips, are left out.", "A reflectance is a flat surface's at normal incidence, and the colour is that of its mirror reflection in daylight. They and ε are means over polarisations. The film is free-standing and has that mean ε, and the sunlight is AM1.5G. The sphere is far smaller than the wavelength, and a value for a range is a mean over photon energy.", "The lowest plasmon is taken as the first energy at which ε₁ rises through zero with an ε₂ under 2, or under 5 if that zero is sharp. The strongest peak of energy loss can lie far higher. Over 8 eV ε₁ often grazes zero, so the plasmon can be many eV wide, and another zero could have counted. Its energy hasn't been tested against measurement."], "structure": {"cell": {"a": 7.961, "c": 3.73}, "sites": [["Zr", "3f", 0.4007, 0, 0], ["Zr", "3g", 0.7534, 0, 0.5], ["Pd", "1a", 0, 0, 0], ["Bi", "2d", "1/3", "2/3", 0.5]], "relaxed_in": "r²SCAN", "starting_structure": "a calculated one, made by putting other elements into a structure from the Materials Project or the Crystallography Open Database and relaxing it with the learned potential PET-OMat"}, "values": {"unscreened_plasma_energy_of_free_electrons_eV": 3.15, "least_unscreened_plasma_energy_over_polarisations_eV": 1.69, "polarisation_of_plasmon_and_onset": "along c", "lowest_plasmon_eV": 15.97, "interband_onset_eV": null, "reflectance_percent": {"450 nm": 47, "550 nm": 50, "633 nm": 55, "650 nm": 54}, "permittivity_at_633_nm": {"ε1": 1.2, "ε2": 22}, "interband_ε2": {"0.5 eV": 40, "0.75 eV": 32, "1 eV": 33, "1.25 eV": 36, "1.5 eV": 32, "2 eV": 22, "3 eV": 13, "5 eV": 9.3}, "colour_CIELAB": {"L*": 77, "a*": 2, "b*": 4, "C*": 5}, "sunlight_absorbed_by_an_opaque_piece_percent": 44, "daylight_through_a_10_nm_film_percent": 25, "width_of_hyperbolic_range_eV": 0.0, "absorption_of_a_small_sphere_in_water_um2_per_um3": {"400 to 700 nm": 16, "700 to 1350 nm": 4.4}, "mean_interband_ε2_from_800_to_2500_nm": 34}, "ground_state": {"method": "r²SCAN", "program": "dft", "energy_above_hull_meV_per_atom": 0, "magnetic_order": "none"}, "notes_on_the_results": {"notes": ["The free electrons' plasma energy is 3.15 eV (1.7 across c and 4.9 along c). The plasmon is given for light polarised along c, where the crystal conducts best. That polarisation's ε₁ first rises through zero at 0.94 eV, but with an ε₂ of 23 that is too damped to count as a plasmon. The lowest zero that is sharp, or has little loss, is the plasmon at 15.97 eV.", "Up to 8 eV, the mean ε₂ of the transitions between bands has a local peak of 37 at 1.3 eV. For light polarised along c, the ε₂ of the transitions between bands is already over 1 at 0.3 eV, the lowest energy that is looked at, so no onset is given. A clear window, in which it stays under 1 just above the plasmon, is looked for only where the plasmon lies under 5 eV.", "At 633 nm, by axis, ε is 3.8 + 23i across c and −4.2 + 21i along c. Depending on the polarisation, it reflects 53% across c and 59% along c, a contrast of 5 points by the unrounded values.", "The absorption of a small sphere of it in water has no strong, clear peak between 0.5 and 5 eV, but rises to 57 μm² per μm³ by 5 eV. The sphere's plasmon needs ε₁ near −3.5 and a small ε₂.", "From 1.41 eV to 3.02 eV, ε₁ is negative for one polarisation and positive for another, and that is the widest of several such stretches. But to count as hyperbolic it has to be larger in size than ε₂ in both, and no such range is 0.05 eV wide. Within that stretch it comes nearest at 2.36 eV, where ε is 3.6 + 18i across c and −2.8 + 14i along c."]}, "run_times": {"this_property": ["r²SCAN single point with independent-particle optics (9 atoms, 432 k-points, 155 bands, k·p interpolation between the k-points): 2.1 min on 4 vCPUs (AMD EPYC)."]}}